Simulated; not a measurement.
{"material": "amorphous Be₀.₇B₀.₃O₀.₈₄N₀.₂₁ on GaN", "family": "amorphous insulators on GaN and silicon carbide", "design": {"channel": "GaN", "host": "Be", "guest": "B", "share": 0.3, "nitrogen": 0.2}, "what": "one cell of amorphous Be₀.₇B₀.₃O₀.₈₄N₀.₂₁", "formula": "Be52B22N16O61", "method": "Quenched from the melt with the learned potential PET-MAD, which also gave the vibrations, and relaxed with its cell in r²SCAN (our DFT code). The gap with vibrations is from one snapshot, so its difference from the gap at rest is noisy. A gap is at Γ. It passes over one filled level for every 20 anions, and up to as many empty ones that are spread over fewer than ten atoms. The optical permittivity is from r²SCAN in VASP.", "check_against_measurements": {"summary": "Barriers for holes were compared with 18 photoemission values from three groups, mostly of simple oxides on GaN. A change of insulator within one group's values was 0.63 eV off, against 1.03 eV for predicting no change, but among the metal oxides alone it was hardly better than predicting no change. Barriers for electrons failed the same check (1.6 eV off, no better than no change), and oxynitrides, the interface's own dipole and the other properties are unchecked.", "properties": {"barrier for holes": {"bar": "missed, with an error in a change of 0.63 eV, where 0.5 was allowed and predicting no change gives 1.03", "least_change_taken_as_resolved": "0.65 eV"}}, "failed": {"barrier for electrons": "an error in a change of 1.63 eV, against a bar of 0.50 and 1.60 for predicting no change"}}, "known_limit": "Against 12 measured cases on GaN and SiC, ten of this method's conduction edges were within about 0.8 eV, as often high as low. MgO's was about 3 eV too low, and that of an oxide of Al and Ti 1.5 eV too high. So a change in the barrier for electrons between insulators was no better than predicting none.", "caveats": ["By our own rule, a cell is partly crystallised if its cations' strongest Bragg peak is over half a perfect crystal's. Glassy ones have 0.15 to 0.4 of it, and some lie between.", "The hybrid's gaps of these glasses can miss those of real films by about 2 eV either way. Silica's is 9.9 eV against a measured 8.9 (Afanas'ev and Stesmans, 2000), and MgO's barriers on GaN are 2.3 eV for holes and 0.1 for electrons, against a measured 1.2 and 2.8 (Supardan and colleagues, 2019)."], "quench_ps": 15.3, "partly_crystallised": false, "density_g_cm3": 2.195, "optical_permittivity_zz": 2.813, "gap_ev": {"r2scan": 5.062, "hse06": 6.126, "dielectric_dependent_pbe0": 7.819, "dielectric_dependent_pbe0_with_vibrations": 7.574}, "cations": {"B": {"anions_around": 2.955, "median_bond_angstrom": 1.403}, "Be": {"anions_around": 3.365, "median_bond_angstrom": 1.606}}, "largest_force_left_ev_angstrom": 0.044, "structure_from_learned_potential": {"lattice_angstrom": [[11.314, 0.0, 0.0], [0.0, 11.314, 0.0], [0.0, 0.0, 11.314]], "sites_fractional": [["Be", 0.7159, 0.7611, 0.9987], ["Be", 0.9654, 0.6698, 0.6336], ["O", 0.3918, 0.2738, 0.9594], ["Be", 0.2307, 0.2107, 0.45], ["Be", 0.2846, 0.1734, 0.9848], ["Be", 0.1481, 0.7947, 0.9402], ["Be", 0.936, 0.4762, 0.2506], ["O", 0.5763, 0.0672, 0.0661], ["Be", 0.0129, 0.0292, 0.475], ["Be", 0.6932, 0.1948, 0.3459], ["Be", 0.3025, 0.0085, 0.5686], ["O", 0.6132, 0.1247, 0.4646], ["Be", 0.8031, 0.9852, 0.5086], ["B", 0.9627, 0.4059, 0.9341], ["O", 0.6145, 0.5506, 0.5378], ["O", 0.5908, 0.4875, 0.1738], ["O", 0.0471, 0.6234, 0.4262], ["Be", 0.1501, 0.8969, 0.3107], ["Be", 0.9349, 0.9293, 0.8394], ["Be", 0.2535, 0.9767, 0.118], ["N", 0.3647, 0.965, 0.8064], ["N", 0.9069, 0.0654, 0.5663], ["B", 0.932, 0.568, 0.4554], ["O", 0.2136, 0.2605, 0.0783], ["B", 0.3464, 0.776, 0.5486], ["O", 0.6342, 0.7286, 0.8829], ["O", 0.3996, 0.5799, 0.8171], ["B", 0.6195, 0.4667, 0.8714], ["Be", 0.8053, 0.3388, 0.106], ["N", 0.4737, 0.2743, 0.5112], ["Be", 0.5251, 0.7374, 0.9879], ["O", 0.8363, 0.913, 0.7485], ["O", 0.0742, 0.26, 0.7379], ["B", 0.17, 0.7689, 0.1214], ["O", 0.0509, 0.1659, 0.4274], ["O", 0.2178, 0.0818, 0.6568], ["Be", 0.5117, 0.7685, 0.4198], ["B", 0.968, 0.315, 0.7217], ["N", 0.4267, 0.7019, 0.5121], ["Be", 0.1771, 0.2126, 0.6557], ["Be", 0.1197, 0.8446, 0.5442], ["O", 0.4567, 0.0384, 0.5973], ["O", 0.3817, 0.1777, 0.225], ["N", 0.6305, 0.6899, 0.1024], ["O", 0.8905, 0.3965, 0.0224], ["Be", 0.4329, 0.135, 0.4961], ["O", 0.702, 0.7217, 0.6817], ["Be", 0.8055, 0.9808, 0.0486], ["B", 0.5862, 0.2222, 0.5343], ["O", 0.9281, 0.7539, 0.2719], ["O", 0.8672, 0.9346, 0.1556], ["B", 0.0866, 0.2113, 0.3158], ["O", 0.8647, 0.6291, 0.5413], ["B", 0.6257, 0.563, 0.083], ["Be", 0.505, 0.3466, 0.388], ["B", 0.3467, 0.5051, 0.7399], ["O", 0.819, 0.1097, 0.01], ["O", 0.8571, 0.7394, 0.0228], ["O", 0.1938, 0.5349, 0.5539], ["O", 0.2793, 0.4917, 0.9644], ["N", 0.9551, 0.0736, 0.8337], ["Be", 0.8857, 0.8013, 0.152], ["Be", 0.9386, 0.8586, 0.3642], ["B", 0.1452, 0.5228, 0.6626], ["O", 0.0299, 0.552, 0.684], ["B", 0.5342, 0.9235, 0.2936], ["Be", 0.0742, 0.1642, 0.854], ["Be", 0.0706, 0.5664, 0.0628], ["O", 0.7261, 0.106, 0.2424], ["Be", 0.2956, 0.8577, 0.743], ["O", 0.6917, 0.9362, 0.5783], ["O", 0.246, 0.2884, 0.5651], ["Be", 0.3279, 0.4774, 0.2941], ["O", 0.1502, 0.7676, 0.2392], ["O", 0.5339, 0.9028, 0.4141], ["N", 0.6336, 0.5399, 0.7694], ["Be", 0.8019, 0.996, 0.2629], ["Be", 0.37, 0.3446, 0.5794], ["Be", 0.3925, 0.9581, 0.9442], ["B", 0.5911, 0.9526, 0.0264], ["B", 0.367, 0.5816, 0.9341], ["O", 0.6126, 0.8637, 0.222], ["O", 0.5996, 0.2996, 0.309], ["Be", 0.7376, 0.8585, 0.6781], ["B", 0.8429, 0.3645, 0.3592], ["O", 0.9058, 0.3057, 0.6213], ["Be", 0.9701, 0.5364, 0.8097], ["O", 0.8281, 0.9384, 0.3821], ["Be", 0.9223, 0.1934, 0.4993], ["B", 0.9182, 0.1287, 0.9426], ["O", 0.2229, 0.5392, 0.3478], ["O", 0.4985, 0.1719, 0.7943], ["Be", 0.5795, 0.9876, 0.5215], ["Be", 0.7237, 0.6267, 0.5793], ["O", 0.9229, 0.3877, 0.8132], ["O", 0.1974, 0.2635, 0.3256], ["Be", 0.4511, 0.0528, 0.7366], ["N", 0.5742, 0.3496, 0.8534], ["O", 0.6834, 0.2835, 0.093], ["Be", 0.8902, 0.0363, 0.7034], ["Be", 0.5368, 0.5478, 0.2804], ["B", 0.1573, 0.5617, 0.4404], ["Be", 0.4474, 0.0869, 0.1405], ["O", 0.4957, 0.8804, 0.9984], ["O", 0.3128, 0.0926, 0.4423], ["N", 0.5601, 0.6785, 0.3206], ["Be", 0.0799, 0.2293, 0.0944], ["O", 0.3428, 0.0495, 0.041], ["Be", 0.599, 0.2618, 0.7488], ["Be", 0.0846, 0.791, 0.7679], ["O", 0.3361, 0.4051, 0.1819], ["O", 0.0088, 0.2077, 0.9781], ["B", 0.6583, 0.6633, 0.7835], ["O", 0.2115, 0.7798, 0.815], ["Be", 0.5587, 0.5078, 0.6546], ["N", 0.2198, 0.4847, 0.7594], ["O", 0.043, 0.7791, 0.6398], ["O", 0.2066, 0.8654, 0.0556], ["Be", 0.7835, 0.295, 0.5642], ["Be", 0.2862, 0.273, 0.2104], ["O", 0.0209, 0.5571, 0.1871], ["O", 0.6531, 0.5106, 0.9799], ["N", 0.9074, 0.4686, 0.3933], ["N", 0.8057, 0.2651, 0.4263], ["O", 0.416, 0.456, 0.6535], ["Be", 0.039, 0.6716, 0.2735], ["N", 0.0099, 0.8199, 0.8891], ["Be", 0.256, 0.0565, 0.7865], ["O", 0.4144, 0.655, 0.0089], ["O", 0.8945, 0.6437, 0.8378], ["O", 0.2218, 0.9939, 0.2468], ["B", 0.4838, 0.2681, 0.8824], ["N", 0.0658, 0.9042, 0.4256], ["O", 0.7011, 0.9074, 0.0025], ["Be", 0.3341, 0.0658, 0.299], ["N", 0.066, 0.4866, 0.9339], ["O", 0.2052, 0.1364, 0.8786], ["O", 0.4543, 0.4788, 0.3704], ["Be", 0.3119, 0.3698, 0.0506], ["Be", 0.6147, 0.3497, 0.1861], ["O", 0.1401, 0.6825, 0.0419], ["O", 0.0265, 0.2059, 0.2156], ["B", 0.6042, 0.7393, 0.2188], ["O", 0.6624, 0.261, 0.6251], ["Be", 0.6931, 0.1486, 0.1113], ["B", 0.9213, 0.7324, 0.9161], ["B", 0.1827, 0.4835, 0.8822], ["O", 0.8406, 0.3753, 0.2337], ["Be", 0.5038, 0.5892, 0.4595], ["N", 0.2693, 0.8594, 0.5882], ["O", 0.4482, 0.9883, 0.2476]]}, "structure_after_r2scan": {"lattice_angstrom": [[11.225, -0.113, 0.152], [-0.113, 11.421, -0.152], [0.152, -0.152, 11.255]], "sites_fractional": [["Be", 0.7122, 0.7569, 0.9965], ["Be", 0.9535, 0.6683, 0.6573], ["O", 0.3892, 0.276, 0.9576], ["Be", 0.2259, 0.2094, 0.4531], ["Be", 0.2848, 0.173, 0.9868], ["Be", 0.1444, 0.7997, 0.9382], ["Be", 0.9426, 0.4737, 0.2536], ["O", 0.5779, 0.0639, 0.0653], ["Be", 0.014, 0.0252, 0.4791], ["Be", 0.7, 0.194, 0.3449], ["Be", 0.3011, 0.0096, 0.5678], ["O", 0.6123, 0.1244, 0.4625], ["Be", 0.7992, 0.9873, 0.509], ["B", 0.9556, 0.4108, 0.9315], ["O", 0.6146, 0.5506, 0.5333], ["O", 0.6037, 0.4866, 0.1767], ["O", 0.0506, 0.6255, 0.4254], ["Be", 0.1505, 0.8972, 0.3112], ["Be", 0.9311, 0.9331, 0.837], ["Be", 0.2518, 0.9799, 0.1179], ["N", 0.3628, 0.9661, 0.8056], ["N", 0.905, 0.0655, 0.5678], ["B", 0.9359, 0.5676, 0.4611], ["O", 0.2123, 0.2601, 0.0823], ["B", 0.3448, 0.7779, 0.5484], ["O", 0.629, 0.7262, 0.8824], ["O", 0.4019, 0.5791, 0.8218], ["B", 0.6199, 0.4687, 0.8651], ["Be", 0.8074, 0.339, 0.1084], ["N", 0.477, 0.2757, 0.5129], ["Be", 0.5198, 0.7361, 0.9909], ["O", 0.8314, 0.9147, 0.7482], ["O", 0.0758, 0.2607, 0.7448], ["B", 0.1697, 0.772, 0.118], ["O", 0.0611, 0.1611, 0.4332], ["O", 0.2166, 0.0821, 0.6602], ["Be", 0.5129, 0.7695, 0.424], ["B", 0.9708, 0.3135, 0.7224], ["N", 0.4264, 0.702, 0.5182], ["Be", 0.1786, 0.2113, 0.6602], ["Be", 0.115, 0.8386, 0.5428], ["O", 0.4524, 0.0417, 0.5957], ["O", 0.3845, 0.1798, 0.225], ["N", 0.6275, 0.688, 0.1026], ["O", 0.8815, 0.4067, 0.0211], ["Be", 0.4337, 0.1369, 0.4945], ["O", 0.695, 0.7252, 0.6782], ["Be", 0.8043, 0.9745, 0.0509], ["B", 0.5889, 0.2239, 0.532], ["O", 0.9279, 0.7516, 0.2684], ["O", 0.8669, 0.9273, 0.1536], ["B", 0.0917, 0.2061, 0.3188], ["O", 0.8651, 0.6258, 0.5488], ["B", 0.6277, 0.5622, 0.0827], ["Be", 0.51, 0.3484, 0.3908], ["B", 0.3478, 0.5089, 0.7397], ["O", 0.8158, 0.1027, 0.0146], ["O", 0.8551, 0.7311, 0.0139], ["O", 0.1972, 0.5348, 0.5476], ["O", 0.2721, 0.4913, 0.9648], ["N", 0.9529, 0.0759, 0.8343], ["Be", 0.8852, 0.7951, 0.1487], ["Be", 0.9356, 0.8559, 0.364], ["B", 0.1464, 0.5219, 0.6572], ["O", 0.0294, 0.544, 0.6797], ["B", 0.529, 0.9243, 0.2943], ["Be", 0.0724, 0.1661, 0.8578], ["Be", 0.0677, 0.5696, 0.0599], ["O", 0.7289, 0.1021, 0.2412], ["Be", 0.2949, 0.8585, 0.7399], ["O", 0.6849, 0.9404, 0.5812], ["O", 0.2461, 0.288, 0.5694], ["Be", 0.3338, 0.4791, 0.2927], ["O", 0.1536, 0.7693, 0.2373], ["O", 0.5278, 0.9035, 0.4149], ["N", 0.6388, 0.5401, 0.7633], ["Be", 0.8033, 0.9937, 0.2627], ["Be", 0.371, 0.3457, 0.5798], ["Be", 0.3908, 0.9576, 0.9433], ["B", 0.5897, 0.9493, 0.0256], ["B", 0.3628, 0.5814, 0.9385], ["O", 0.6048, 0.8622, 0.2201], ["O", 0.6089, 0.302, 0.3129], ["Be", 0.7306, 0.8613, 0.6769], ["B", 0.8522, 0.3597, 0.3618], ["O", 0.9153, 0.3018, 0.6184], ["Be", 0.9704, 0.5352, 0.8059], ["O", 0.8263, 0.9373, 0.3816], ["Be", 0.928, 0.1911, 0.5029], ["B", 0.9151, 0.1281, 0.9458], ["O", 0.2291, 0.5476, 0.3411], ["O", 0.5021, 0.1711, 0.7943], ["Be", 0.575, 0.9906, 0.5217], ["Be", 0.7235, 0.6251, 0.5792], ["O", 0.9173, 0.385, 0.812], ["O", 0.2005, 0.2656, 0.3281], ["Be", 0.4506, 0.0541, 0.7357], ["N", 0.5729, 0.3527, 0.8475], ["O", 0.6864, 0.279, 0.0946], ["Be", 0.8878, 0.0369, 0.7045], ["Be", 0.547, 0.5459, 0.2854], ["B", 0.1611, 0.5658, 0.4363], ["Be", 0.4496, 0.0871, 0.1405], ["O", 0.4914, 0.8792, 0.9971], ["O", 0.3117, 0.0951, 0.443], ["N", 0.5635, 0.6785, 0.3246], ["Be", 0.0782, 0.225, 0.0991], ["O", 0.3436, 0.0518, 0.0409], ["Be", 0.6008, 0.2611, 0.7455], ["Be", 0.0851, 0.7948, 0.7656], ["O", 0.3427, 0.4047, 0.1796], ["O", 0.0034, 0.2102, 0.9845], ["B", 0.6547, 0.6639, 0.7799], ["O", 0.2101, 0.7802, 0.8129], ["Be", 0.5604, 0.5049, 0.6503], ["N", 0.2197, 0.4907, 0.7559], ["O", 0.04, 0.7748, 0.6415], ["O", 0.2076, 0.868, 0.0531], ["Be", 0.7905, 0.2948, 0.5637], ["Be", 0.2906, 0.274, 0.2112], ["O", 0.0244, 0.5564, 0.1873], ["O", 0.6496, 0.5117, 0.9758], ["N", 0.9128, 0.4666, 0.3976], ["N", 0.8145, 0.2598, 0.426], ["O", 0.4178, 0.4591, 0.6514], ["Be", 0.0407, 0.6722, 0.2737], ["N", 0.0073, 0.8292, 0.8881], ["Be", 0.2535, 0.0552, 0.7884], ["O", 0.4068, 0.6558, 0.0162], ["O", 0.9017, 0.6531, 0.8143], ["O", 0.2198, 0.9968, 0.2482], ["B", 0.4842, 0.2704, 0.8803], ["N", 0.0628, 0.9007, 0.4271], ["O", 0.7, 0.9017, 0.0026], ["Be", 0.3335, 0.0692, 0.3001], ["N", 0.0593, 0.4923, 0.9284], ["O", 0.2018, 0.134, 0.8837], ["O", 0.4569, 0.4776, 0.3718], ["Be", 0.3095, 0.3698, 0.05], ["Be", 0.6188, 0.3488, 0.1885], ["O", 0.1315, 0.6887, 0.0367], ["O", 0.0292, 0.1932, 0.2215], ["B", 0.6015, 0.7387, 0.2204], ["O", 0.6666, 0.2623, 0.6228], ["Be", 0.6977, 0.1451, 0.1109], ["B", 0.9209, 0.7373, 0.9065], ["B", 0.179, 0.4868, 0.8784], ["O", 0.8518, 0.3686, 0.2348], ["Be", 0.5035, 0.5918, 0.462], ["N", 0.266, 0.8612, 0.5851], ["O", 0.4471, 0.9918, 0.2502]]}, "run_times": ["r²SCAN and HSE06 on the channel's crystal in our DFT code (4 atoms): 11 s on 16 vCPUs (Intel Xeon).", "melt, quench and vibrations of the glass with PET-MAD, 6 runs (151 atoms): 2,880 to 4,145 s each on 4 vCPUs (AMD EPYC).", "r²SCAN relaxation of the glass in our DFT code, 6 runs (151 atoms): 141 to 444 s each on 16 vCPUs (Intel Xeon).", "levels of the glass in our DFT code, once with HSE06 and twice with dielectric-dependent PBE0, 6 runs (151 atoms): 191 to 449 s each on 16 vCPUs (Intel Xeon).", "melt and quench of the insulator on the channel with PET-MAD, 10 runs (334 atoms): 776 to 3,225 s each on 16 vCPUs (AMD EPYC, Intel Xeon).", "r²SCAN relaxation of the stack in our DFT code, 10 runs (424 atoms): 281 to 1,135 s each on 16 vCPUs (Intel Xeon)."]}